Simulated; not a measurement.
{"formula": "Ac3MoN5", "space_group": "I4/mcm", "property": "relaxed structure and formation energy", "method": {"name": "r²SCAN", "program": "dft", "known_error": "On compounds other than oxides and halides in our tests, it missed measured formation enthalpies by 0.06 eV per atom and volumes by 1.6% on average."}, "notes": ["A learned potential took the relaxation's first steps, and DFT finished it. No distortion of lower symmetry was looked for, except any that an order of spins or orbitals brings, so the crystal may be unstable against one.", "The values with spin–orbit coupling rest on a further run, with no atom moved. All the others leave it out.", "The hull is built from a list of measured and predicted phases of these elements, in the same method. Most of those were relaxed by a learned potential and then loosely by DFT, which in a few left the potential's cell as it was.", "In our tests the cohesive energies of 22 transition metals missed by 0.4 eV per atom on average, and a compound carries its elements' errors in proportion.", "A label such as Ac1 counts that element's sites, in the structure's order.", "The formation energy is relative to fcc Ac, bcc Mo and N₂ molecules.", "Our list of phases has no other structure of this formula, so none was compared.", "Actinium has no stable isotope, so this crystal is radioactive.", "With spin–orbit coupling a gap in r²SCAN is usually too narrow, so it needn't be nearer the real one than the gap without."], "structure": {"cell": {"a": 7.204, "c": 11.937}, "sites": [["Ac", "4a", 0, 0, 0.25], ["Ac", "8h", 0.1789, 0.6789, 0], ["Mo", "4b", 0, 0.5, 0.25], ["N", "4c", 0, 0, 0], ["N", "16l", 0.1444, 0.6444, 0.3446]], "relaxed_in": "r²SCAN", "before_relaxation": {"source": "a calculated one from the Alexandria database", "space_group": "I4/mcm", "cell": {"a": 7.217, "c": 11.985}, "sites": [["Ac", "4a", 0, 0, 0.25], ["Ac", "8h", 0.1789, 0.6789, 0], ["Mo", "4b", 0, 0.5, 0.25], ["N", "4c", 0, 0, 0], ["N", "16l", 0.1457, 0.6457, 0.3452]]}}, "values": {"formation_energy_eV_per_atom": -1.328, "energy_above_hull_meV_per_atom": 0, "cohesive_energy_eV_per_atom": 5.79, "band_gap_eV": 0.96, "gap_is_direct": false, "least_direct_gap_eV": 0.97, "density_g_per_cm3": 9.08, "volume_Å3_per_atom": 17.21, "magnetic_order": "none", "formation_energy_with_spin_orbit_eV_per_atom": -1.324, "band_gap_with_spin_orbit_eV": 0.8, "least_direct_gap_with_spin_orbit_eV": 0.85, "dimensions_of_bonding": 3, "is_polar": false, "nearest_neighbours_Å": {"Mo–N": 1.85, "Ac–N": 2.58}, "neighbours": {"Ac1": "10 N (2 at 2.98 and 8 at 2.99 Å), 4 Mo at 3.60 Å and 8 Ac at 3.99 Å", "Ac2": "8 N (2 at 2.58, 2 at 2.65 and 4 at 2.99 Å), 2 Mo at 3.50 Å and 9 Ac (1 at 3.65, 4 at 3.74 and 4 at 3.99 Å)", "Mo": "4 N at 1.85 Å and 8 Ac (4 at 3.50 and 4 at 3.60 Å) [MoN₄ tetrahedron, angles 105 to 112°]", "N1": "6 Ac (4 at 2.65 and 2 at 2.98 Å)", "N2": "1 Mo at 1.85 Å and 5 Ac (1 at 2.58 and 4 at 2.99 Å)"}, "lowest_mixture_of_other_formulas": [{"formula": "Ac2MoN4", "space_group": "P2_1/c", "share_of_atoms": 0.778, "formation_energy_eV_per_atom": -1.334, "structure_is_by_analogy": true}, {"formula": "AcN", "space_group": "P6_3mc", "share_of_atoms": 0.222, "formation_energy_eV_per_atom": -1.291, "structure_is_from": "the Materials Project"}], "energy_above_that_mixture_meV_per_atom": -3}, "notes_on_the_results": {"notes": ["Through its 10 N, Ac1 shares faces with 8 Ac, edges with 4 Ac and 4 Mo, and corners with 10 Ac. Through its 8 N, Ac2 shares faces with 9 Ac, edges with 2 Mo, and corners with 6 Ac and 2 Mo. Through its 4 N, Mo shares edges with 8 Ac, and corners with 4 Ac.", "The relaxed crystal is itself among the listed phases, one from Alexandria.", "No moments survive from a start with parallel spins.", "The band gap is indirect, from the zone-boundary point k = (0, 0, 1) to a point near k = (0, 0, 0.64). At their nearest, the two edges' k-points lie 0.19 Å⁻¹ apart. The least direct gap lies at a point near k = (0, 0, 0.64). Here k is in the reciprocal axes of the conventional cell.", "At its size, the gap in r²SCAN is typically 20 to 40% too narrow, by our tests, and can be under half the real one."]}, "run_times": {"relaxation_and_ground_state": ["The learned potential PET-MAD, first guess at the structure, which DFT may not use (18 atoms): 9 s on 4 vCPUs (AMD EPYC).", "r²SCAN single point, 4 runs (18 atoms): from 21 s (5×5×5 k-mesh) to 50 s (32 k-points, spin-polarised) on 4 vCPUs (Intel Xeon), summing to 1.9 min.", "r²SCAN relaxation (18 atoms, 75 k-points, 8 steps): 41 s on 16 vCPUs (Intel Xeon).", "r²SCAN single point with band energies (18 atoms, 75 k-points, bands at 62 k-points): 21 s on 16 vCPUs (Intel Xeon).", "r²SCAN single point with band energies, 5 runs (18 atoms, 75 k-points): from 20 s to 37 s (both of those: bands at 18 k-points) on 4 vCPUs (Intel Xeon), summing to 2.0 min.", "r²SCAN+SOC single point with band energies, 2 runs (18 atoms, 75 k-points): 39 s (bands at 9 k-points) and 3.2 min (with a search for the band edges over many further k-points) on 16 vCPUs (AMD EPYC).", "Together these used 95 vCPU-minutes."]}}